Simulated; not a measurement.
{"formula": "CaOs2P2", "space_group": "I4/mmm", "property": "optical response and colour of a metal", "method": {"name": "r²SCAN", "program": "dft", "known_error": "In our tests on 21 metals, its reflectance near 633 nm missed the measured one by 4 percentage points in the median, but by 19 to 28 in copper, TiN and AuAl₂, and in an earlier test by 38 in VN."}, "notes": ["The spectrum is that of independent particles, without local fields or spin–orbit coupling. The free electrons' damping isn't calculated, but taken as 0.1 eV. The transitions between bands are smeared by 0.1 eV, and their lifetimes, which would smooth peaks and dips, are left out.", "A reflectance is a flat surface's at normal incidence, and the colour is that of its mirror reflection in daylight. They and ε are means over polarisations. The film is free-standing and has that mean ε, and the sunlight is AM1.5G. The sphere is far smaller than the wavelength, and a value for a range is a mean over photon energy. The dip is the lowest clear local minimum from 390 to 750 nm, and its place is only rough.", "The lowest plasmon is taken as the first energy at which ε₁ rises through zero with an ε₂ under 2, or under 5 if that zero is sharp. The strongest peak of energy loss can lie far higher. Over 8 eV ε₁ often grazes zero, so the plasmon can be many eV wide, and another zero could have counted. Its energy hasn't been tested against measurement."], "values": {"unscreened_plasma_energy_of_free_electrons_eV": 4.04, "least_unscreened_plasma_energy_over_polarisations_eV": 3.75, "polarisation_of_plasmon_and_onset": "along c", "lowest_plasmon_eV": 20.67, "interband_onset_eV": null, "reflectance_percent": {"450 nm": 39, "550 nm": 43, "633 nm": 34, "650 nm": 32}, "permittivity_at_633_nm": {"ε1": 9.7, "ε2": 7.5}, "dip_in_reflectance": {"wavelength_nm": 660, "reflectance_percent": 31}, "interband_ε2": {"0.5 eV": 15, "0.75 eV": 16, "1 eV": 16, "1.25 eV": 16, "1.5 eV": 14, "2 eV": 8.1, "3 eV": 12, "5 eV": 6.9}, "colour_CIELAB": {"L*": 70, "a*": -8, "b*": 1, "C*": 9}, "sunlight_absorbed_by_an_opaque_piece_percent": 54, "daylight_through_a_10_nm_film_percent": 32, "width_of_hyperbolic_range_eV": 0.0, "absorption_of_a_small_sphere_in_water_um2_per_um3": {"400 to 700 nm": 13, "700 to 1350 nm": 8.2}, "mean_interband_ε2_from_800_to_2500_nm": 15}, "structure": {"cell": {"a": 4.083, "c": 9.737}, "sites": [["Ca", "2a", 0, 0, 0], ["Os", "4d", 0, 0.5, 0.25], ["P", "4e", 0, 0, 0.3667]], "relaxed_in": "r²SCAN", "starting_structure": "a calculated one, made by putting other elements into a structure from the Materials Project or the Crystallography Open Database and relaxing it with the learned potential PET-OMat"}, "ground_state": {"method": "r²SCAN", "program": "dft", "energy_above_hull_meV_per_atom": 0, "magnetic_order": "none"}, "notes_on_the_results": {"notes": ["The free electrons' plasma energy is 4.04 eV (3.8 across c and 4.6 along c). The plasmon is given for light polarised along c, where the crystal conducts best. That polarisation's ε₁ first rises through zero at 1.78 eV, but with an ε₂ of 5.9 that is too damped to count as a plasmon. The lowest zero that is sharp, or has little loss, is the plasmon at 20.67 eV.", "Up to 8 eV, the mean ε₂ of the transitions between bands has local peaks of 15 at 2.4 eV, 13 at 3.5 eV and 12 at 5.7 eV. For light polarised along c, the ε₂ of the transitions between bands is already over 1 at 0.3 eV, the lowest energy that is looked at, so no onset is given. A clear window, in which it stays under 1 just above the plasmon, is looked for only where the plasmon lies under 5 eV.", "At 633 nm, depending on the polarisation, it reflects 36% across c and 29% along c, a contrast of 8 points by the unrounded values.", "Between 0.5 and 5 eV, a small sphere of it in water absorbs with its most prominent peak at 4.77 eV, where its cross-section for each volume is 42 μm² per μm³ and ε is 0.68 + 8.3i for the polarisation that absorbs most. The sphere's plasmon needs ε₁ near −3.5 and a small ε₂.", "From 0.82 eV to 1.77 eV, ε₁ is negative for one polarisation and positive for another, and that is the widest of several such stretches. But to count as hyperbolic it has to be larger in size than ε₂ in both, and no such range is 0.05 eV wide. Within that stretch it comes nearest at 1.36 eV, where ε is 9.3 + 16i across c and −9.0 + 15i along c."]}, "run_times": {"this_property": ["r²SCAN single point with independent-particle optics (5 atoms, 864 k-points, 67 bands, k·p interpolation between the k-points): 53 s on 4 vCPUs (Intel Xeon)."]}}